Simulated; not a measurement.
{"material": "amorphous Al₈₀Mg₁₄Ta₆ oxide", "nominal_atomic_percent": {"Al": 32.13, "Mg": 5.62, "O": 59.84, "Ta": 2.41}, "how_its_cells_were_made": "The learned potential PET-MAD-S 1.6 cooled 6 melts of about 100 atoms (starting temperature 3200 to 3500 K) at 71 to 78 K/ps, with its pressure corrected to DFT's, to 45% of their starting temperature, and then to 300 K in a few ps. VASP, in r²SCAN+rVV10 without spin, then relaxed each glass's atoms and volume at 0 K. Springs kept the hot anions from pairing. So fast a quench leaves more disorder than a real glass has, and the composition may really crystallise or unmix.", "cell": "Number 5 of 6. One cell's values scatter about the glass's.", "atoms_in_the_cell": {"Al": 32, "Mg": 6, "O": 59, "Ta": 2}, "structure": {"method": "A learned potential's quench, last relaxed in r²SCAN+rVV10 by our DFT code.", "cubic_cell_side_angstrom": 10.361, "positions_angstrom": {"Al": [[7.87, 3.32, 1.43], [9.76, 1.29, 8.17], [2.44, 8.54, 8.61], [4.25, 5.95, 2.02], [6.99, 5.8, 0.25], [8.62, 0.56, 1.47], [5.38, 8.63, 6.74], [1.36, 3.3, 4.36], [8.3, 9.05, 9.43], [1.21, 0.19, 3.0], [7.12, 4.05, 4.46], [5.58, 0.42, 2.14], [7.8, 7.01, 5.43], [0.52, 9.74, 10.34], [4.08, 4.57, 5.09], [3.03, 8.84, 1.64], [9.38, 4.18, 6.66], [0.31, 7.6, 4.28], [6.38, 3.43, 6.88], [3.83, 2.9, 1.04], [7.48, 6.26, 7.97], [2.94, 7.28, 5.89], [4.62, 5.97, 8.02], [7.14, 6.95, 2.77], [9.93, 4.43, 9.34], [9.83, 5.84, 1.43], [6.77, 0.45, 7.54], [2.19, 5.08, 10.14], [3.89, 9.99, 4.63], [1.8, 1.22, 6.15], [7.03, 9.99, 4.29], [9.78, 9.77, 5.51]], "Mg": [[2.05, 4.38, 7.27], [6.12, 2.51, 9.91], [0.01, 7.23, 7.76], [0.65, 2.82, 1.35], [1.93, 5.81, 3.1], [9.23, 2.11, 4.22]], "O": [[1.32, 3.97, 2.79], [3.48, 4.68, 0.98], [5.79, 6.64, 1.67], [2.63, 3.69, 5.46], [5.22, 2.01, 1.56], [5.89, 6.67, 9.41], [3.11, 5.34, 8.7], [3.28, 0.44, 5.99], [7.85, 3.13, 3.17], [4.0, 5.14, 3.5], [8.2, 6.51, 1.41], [1.84, 7.86, 7.09], [0.64, 5.9, 0.11], [0.21, 0.47, 6.72], [7.88, 3.31, 5.92], [2.91, 9.89, 3.2], [1.73, 6.74, 4.78], [1.42, 9.62, 1.41], [9.38, 3.01, 8.15], [5.64, 9.72, 8.37], [3.89, 5.82, 6.32], [7.87, 1.83, 0.5], [4.68, 9.57, 1.16], [4.08, 2.6, 9.61], [7.31, 8.2, 4.03], [7.32, 5.76, 4.11], [5.56, 3.68, 5.29], [9.23, 9.62, 0.46], [8.26, 5.31, 9.33], [6.89, 8.86, 0.1], [3.27, 8.12, 10.21], [6.53, 4.17, 0.67], [9.44, 4.08, 0.98], [5.36, 0.18, 3.87], [6.31, 2.07, 7.93], [9.45, 7.96, 5.63], [1.26, 3.57, 9.81], [1.28, 1.51, 4.4], [6.03, 4.88, 7.77], [0.02, 6.58, 2.9], [4.25, 7.83, 7.99], [10.26, 3.57, 5.25], [8.35, 0.16, 8.31], [0.44, 9.35, 4.11], [7.3, 0.07, 2.48], [8.46, 5.72, 6.53], [8.52, 7.7, 8.42], [0.45, 1.02, 9.6], [4.22, 8.4, 5.37], [8.52, 0.42, 4.88], [0.27, 5.14, 7.74], [1.9, 2.34, 7.56], [6.54, 7.3, 6.68], [0.74, 8.54, 9.15], [3.02, 7.17, 2.2], [10.06, 1.23, 2.34], [2.39, 1.88, 1.02], [2.81, 10.33, 8.89], [6.44, 9.94, 6.06]], "Ta": [[2.39, 1.73, 9.32], [5.18, 8.53, 9.81]]}}, "density": {"method": "The volume that VASP's r²SCAN+rVV10 gave after the learned potential's quench.", "known_error": "It was 4% from the measured density (root mean square) in 45 oxide glasses and dense films.", "g_per_cm3": 3.46}, "thermal_conductivity": {"method": "Calculated by the harmonic theory of Allen and Feldman, in r²SCAN+rVV10 without spin, by our plane-wave PAW DFT code. That relaxed the cell's atoms again at its volume, to 0.003 eV/Å, and found its force constants by perturbation theory, at 500 eV and Γ. They were interpolated to 4×4×4 wavevectors, with the long-ranged forces of the Born charges. A mode's diffusivity sums its couplings to the others by the heat flux, and we gave that sum's delta function a Gaussian's standard deviation of 1.5 meV, which is four spacings of the lower half of the modes. The modes have Bose–Einstein statistics, and the structure is frozen at every temperature. Anharmonicity, the long free paths of sound waves, any electrons' heat and a film's interfaces are left out.", "known_error": "It usually reads low, and it failed its check on films. For about 55 bulk oxide glasses at room temperature, it gave a median 0.8 of the measured value, and 0.65 to 1.1 for eight in ten. About a quarter of those were measured as diffusivities, which we multiplied by our own heat capacities. For 19 oxide and nitride films the median was 0.8 too, but that range was 0.5 to 1.6, and it predicted the changes between one laboratory's films no better than assuming none. In–Zn and In–Ga–Zn oxides read 0.45 to 0.75, and no oxide of Hf or Zr could be checked. Other temperatures are nearly unchecked, and the cold values can be much lower still, as Si₃N₄'s was at 100 K.", "at_300_k_w_per_m_k": 1.37, "along_x_y_and_z_at_300_k_w_per_m_k": [1.36, 1.28, 1.48], "by_temperature_w_per_m_k": {"100 K": 0.535, "150 K": 0.844, "200 K": 1.08, "250 K": 1.25, "300 K": 1.37, "400 K": 1.53, "500 K": 1.63, "600 K": 1.68}}, "dielectric_response": {"method": "Perturbation theory in r²SCAN+rVV10 by our DFT code, on a shifted 2×2×2 mesh, with the ions' part from the harmonic modes at Γ. One soft mode can dominate that part in a cell.", "known_error": "These weren't themselves checked against measurements. In 356 oxide cells both constants were a median 2% above those of a method in VASP, whose static constant erred by about 25% against measured oxides. That one was 1.6 to 1.8 times too high for five of nine films with much La or Zr, and only 0.4 to 0.6 of the four highest measured constants, those of Nb₂O₅, SrTa₂O₆, LaLuO₃ and a bismuth borate.", "electronic_dielectric_constant": 2.87, "static_dielectric_constant": 8.11, "mean_born_charges_e": {"Al": 2.72, "Mg": 2.07, "O": -1.85, "Ta": 4.84}}, "run_times": ["r²SCAN+rVV10 relaxation, perturbation theory with a field and Allen–Feldman sums in our DFT code (99 atoms): 328 s on 16 vCPUs (AMD EPYC)."]}